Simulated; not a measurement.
{"formula": "La3PtAu3", "space_group": "C2/m", "property": "Mössbauer parameters", "of": {"nucleus": "197Au"}, "method": {"name": "r²SCAN", "program": "dft", "known_error": "Those of linear gold(I) were 11 to 38% too small, and those of square-planar gold(III) up to 1.9 mm/s off, most of all where the measured one is near zero."}, "notes": ["Spin–orbit coupling is left out, which can move the gradients at and beside Pt and Au. In our tests it moved some heavy elements' by next to nothing, and Bi's in Bi₂Se₃ by over half.", "Where the asymmetry is near 1, the signs and Vzz's axis say little.", "The line was fitted to shifts from −1.47 to +2.45 mm/s, so one outside that range may be further off."], "structure": {"cell": {"a": 11.312, "b": 4.112, "c": 16.404, "beta": 106.65}, "sites": [["La", "4i", 0.0611, 0, 0.3966], ["La", "4i", 0.1008, 0, 0.9225], ["La", "4i", 0.2393, 0, 0.2327], ["Pt", "4i", 0.2677, 0, 0.6384], ["Au", "4i", 0.3771, 0, 0.4498], ["Au", "4i", 0.3797, 0, 0.9254], ["Au", "4i", 0.4889, 0, 0.7731]], "relaxed_in": "r²SCAN", "starting_structure": "a calculated one from the Alexandria database"}, "values": {"sites": {"Au1": {"isomer_shift_mm_per_s": null, "quadrupole_splitting_mm_per_s": 3.38, "Vzz_1e21_V_per_m2": 29.3, "asymmetry": 0.73, "Vzz_axis": "at 84° to its shortest bond (to Pt)"}, "Au2": {"isomer_shift_mm_per_s": null, "quadrupole_splitting_mm_per_s": 1.6, "Vzz_1e21_V_per_m2": 13.2, "asymmetry": 0.98}, "Au3": {"isomer_shift_mm_per_s": null, "quadrupole_splitting_mm_per_s": -2.5, "Vzz_1e21_V_per_m2": -22.7, "asymmetry": 0.48, "Vzz_axis": "towards a neighbouring Pt"}}}, "ground_state": {"method": "r²SCAN", "program": "dft", "energy_above_hull_meV_per_atom": 27, "magnetic_order": "none"}, "notes_on_the_results": {"notes": ["The parameters are for atoms at rest. Velocities are for the γ ray of 77.3 keV. The splitting has the sign of eQVzz, for the ground level's tabulated quadrupole moment Q of +547 mb (Stone, IAEA, INDC(NDS)-0833, 2021). A site's number counts its element's sites in the structure's order.", "At Au1 the isomer shift comes out as +5.66 mm/s.", "At Au2 the isomer shift comes out as +6.97 mm/s.", "At Au2 the asymmetry is so near 1 that the quadrupole splitting and Vzz have no sign.", "At Au3 the isomer shift comes out as +6.57 mm/s.", "By Löwdin's projections in the DFT code, Au1's d orbitals hold 9.63 electrons, and dxy + dx²−y² − (dxz + dyz)/2 − dz² is −0.01, with z along the axis of Vzz; Au2's d orbitals hold 9.58 electrons, and dxy + dx²−y² − (dxz + dyz)/2 − dz² is +0.01, with z along the axis of Vzz; Au3's d orbitals hold 9.59 electrons, and dxy + dx²−y² − (dxz + dyz)/2 − dz² is +0.03, with z along the axis of Vzz. These counts move charge from anions to cations, so they compare only between sites with like neighbours, and to about 0.03 electron. A positive imbalance makes Vzz more positive, but uneven p orbitals, which aren't counted, often outweigh it.", "The isomer shift is against a source in Pt, from the density at the nucleus by a straight line that is fitted to the measured shifts of 12 sites. It misses those by nearly a fifth of their range, so the shift isn't given as a value."]}, "run_times": {"this_property": ["r²SCAN single point with electric field gradients (14 atoms, 540 k-points): 2.1 min on 16 vCPUs (Intel Xeon).", "r²SCAN single point with electric field gradients on a coarser k-mesh as a check (14 atoms, 288 k-points): 1.8 min on 4 vCPUs (Intel Xeon).", "r²SCAN single point (14 atoms, 288 k-points): 44 s on 16 vCPUs (AMD EPYC).", "Together these used 53 vCPU-minutes."]}}